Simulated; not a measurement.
{"formula": "Sr2(VO)3(SeO3)5", "space_group": "Pnma", "property": "a calculation that gave no result", "of": "relaxed structure and ground state", "method": {"name": "rev-vdW-DF2", "program": "VASP 6.6.1", "in_general": "The crystal is relaxed with density functional theory in VASP, a plane-wave PAW code, using rev-vdW-DF2, a nonlocal van der Waals functional, with spin. DFT starts from a learned potential's guess (PET-MAD or PET-OMat) where that lies near the starting structure, and from the starting structure too where the guess goes far. A few collinear magnetic orders are tried wherever a moment survives, and the relaxation keeps the starting symmetry unless such an order lowers it. All this is at 0 K, for perfectly ordered crystals, without zero-point energy, spin–orbit coupling or a Hubbard U. VASP gives the energies, forces and stresses, and our own optimiser moves the atoms and the cell, with the stress corrected for the finite cutoff."}, "notes": ["Its times may leave out other runs that it had begun."], "structure": {"relaxed_in": null, "starting_structure": "a measured one from the Crystallography Open Database", "before_relaxation": {"space_group": "Pnma", "cell": {"a": 16.921, "b": 10.644, "c": 9.059}, "sites": [["Sr", "4c", 0.191, 0.25, 0.1143], ["Sr", "4c", 0.2824, 0.25, 0.6449], ["V", "4c", 0.4794, 0.25, 0.5207], ["V", "8d", 0.1593, 0.5076, 0.4694], ["Se", "4c", 0.0628, 0.25, 0.6036], ["Se", "8d", 0.0471, 0.0187, 0.1825], ["Se", "8d", 0.1854, 0.5195, 0.8214], ["O", "4c", 0.044, 0.25, 0.7813], ["O", "4c", 0.4323, 0.25, 0.368], ["O", "8d", 0.0604, 0.1154, 0.0331], ["O", "8d", 0.0889, 0.6065, 0.4646], ["O", "8d", 0.0898, 0.6157, 0.1191], ["O", "8d", 0.1215, 0.0827, 0.2831], ["O", "8d", 0.1302, 0.1305, 0.6005], ["O", "8d", 0.2172, 0.5653, 0.6505], ["O", "8d", 0.2394, 0.6199, 0.9219], ["O", "8d", 0.2482, 0.1059, 0.8604]]}}, "notes_on_the_results": {"notes": ["It was stopped before it finished."]}, "run_times": {"this_calculation": ["The learned potential PET-OMat, first guess at the structure, which DFT may not use (112 atoms): 34 s on 4 vCPUs (AMD EPYC).", "VASP, rev-vdW-DF2 single point (112 atoms, 4 k-points, spin-polarised, light settings): 58 min on 32 vCPUs (AMD EPYC).", "The learned potential PET-OMat, finite-difference Hessian to precondition DFT's relaxation (112 atoms): 45 s on 4 vCPUs (AMD EPYC).", "VASP, rev-vdW-DF2 relaxation, unfinished (112 atoms, 8 k-points, spin-polarised): 10 h on 32 vCPUs (AMD EPYC).", "Together these used 351 vCPU-hours."]}}